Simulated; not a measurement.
{"formula": "CuCl", "space_group": "F-43m", "property": "each d shell's own U and V, and the gap and moments with them", "method": {"name": "linear response for U and V in r²SCAN, starting from the crystal as relaxed in r²SCAN", "program": "dft", "settings": {"element": "Cu"}, "run_in": "r²SCAN+U+V", "as_run": ["Linear response in the DFT code, in r²SCAN, gives this crystal no U. Cu has a full d shell, with every orbital at least 98% filled, and a full shell barely responds to a shift of its levels, so that a U from it would mean nothing."], "in_general": "U, the repulsion within a d shell, and V, that with the ligands' p shells, come from their occupations' response to shifted levels, self-consistently in r²SCAN, on the ground state's structure and magnetic order. A U belongs to its functional and orbitals, here the 2+ ions'. Gaps missed measured ones by 0.4 eV on average in chlorides, bromides and chalcogenides, and 1 in oxides. MnF₂'s is over 3 eV too narrow. The DFT code calculates the states, their responses and each U and V. Our own scripts take means, gaps and orbitals' shares from its outputs, and the middle of any V that it gives only as a range."}, "values": {"mean_U_by_linear_response_in_r²SCAN_in_eV": null, "mean_V_to_the_ligands_by_linear_response_in_r²SCAN_in_eV": null, "band_gap_by_r²SCAN+U+V_in_eV": null, "band_gap_by_r²SCAN+U_with_its_own_U_and_no_V_in_eV": null, "largest_moment_of_an_atom_by_r²SCAN+U+V_in_μB": null}, "structure": {"cell": {"a": 5.357}, "sites": [["Cu", "4a", 0, 0, 0], ["Cl", "4c", 0.25, 0.25, 0.25]], "relaxed_in": "r²SCAN", "starting_structure": "a measured one from the Crystallography Open Database"}, "notes_on_the_results": {"notes": ["Linear response in the DFT code, in r²SCAN, gives this crystal no U. Cu has a full d shell, with every orbital at least 98% filled, and a full shell barely responds to a shift of its levels, so that a U from it would mean nothing."]}, "run_times": {"this_calculation": ["r²SCAN+U+V ground state (2 atoms, 3×3×3 k-mesh): 1 s on 4 vCPUs (Intel Xeon)."]}}